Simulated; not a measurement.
{"formula": "RbClF2", "space_group": "P6_3/mmc", "property": "spin–orbit splittings at the band edges", "method": {"name": "r²SCAN with spin–orbit coupling", "program": "dft", "known_error": "In our tests on 11 semiconductors with no atom heavier than tellurium, r²SCAN's split-off energies were typically 5% under the measured ones (in Carrier and Wei, arXiv:cond-mat/0403409), while its gaps are usually too narrow, and its spin splittings have had only one test against measurement (Sakano et al., arXiv:1205.3005)."}, "notes": ["The bands, and so the gap, were made self-consistent with spin–orbit coupling, with no atom moved.", "The crystal has an inversion, which with time reversal keeps every level twofold, so no band's spins are split.", "The remaining notes are on the crystal's structure and ground state.", "The gap of a halide in r²SCAN is typically 25 to 35% too narrow, by our tests."], "caution": "The crystal's structure or ground state is in some doubt; see the notes after the results.", "values": {"r²SCAN_gap_without_the_coupling_eV": 3.9, "r²SCAN_gap_with_the_coupling_eV": 3.86, "valence_top_at": "Γ", "conduction_bottom_at": "Γ", "valence_spin_splitting_meV": 0, "valence_spin_splitting_coefficient_α_eV_Å": 0, "conduction_spin_splitting_meV": 0, "conduction_spin_splitting_coefficient_α_eV_Å": 0}, "structure": {"cell": {"a": 4.633, "c": 11.142}, "sites": [["Rb", "2a", 0, 0, 0], ["Cl", "2c", "1/3", "2/3", 0.25], ["F", "4f", "1/3", "2/3", 0.0821]], "relaxed_in": "r²SCAN", "starting_structure": "a calculated one from the Alexandria database"}, "ground_state": {"method": "r²SCAN", "program": "dft", "energy_above_hull_meV_per_atom": 19, "magnetic_order": "none"}, "notes_on_the_results": {"notes": ["Without the coupling, neither edge is a threefold level that lies clear of the other bands, so no split-off energy is given.", "The remaining notes are on the crystal's structure and ground state.", "The crystal lies 19 meV per atom above another structure of this formula, one from our own calculations in space group R-3m."]}, "run_times": {"this_property": ["r²SCAN+SOC single point with band energies (8 atoms, 50 k-points, with a search for the band edges over many further k-points): 9 s on 16 vCPUs (Intel Xeon)."]}}